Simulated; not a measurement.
{"formula": "VNi6Ir", "space_group": "Amm2", "property": "magnetic ground state among collinear orders", "method": {"name": "r²SCAN", "program": "dft", "known_error": "On metals of V to Ni other than oxides and halides in our tests, it told rightly whether a magnet has a net moment or is an antiferromagnet in 82 of 96, made strong magnets' net moments 14% too large on average, and gave moments to 13 of 22 that have no magnetic order. Its competing phases and elements may have used any of our builds. Put on one zero, their energies agreed within 0.13 meV per atom in nine of ten, but about one magnetic run in fifty ended in another state."}, "notes": ["The moments are spins alone, and a site's is that within a sphere whose radius is about 0.4 of its atom's shortest bond.", "A label such as Ni1 counts that element's sites, in the structure's order.", "The values with spin–orbit coupling rest on a further run, with no atom moved and the spins started along c. All the others leave it out.", "Moments that are too large can reverse the polarisation's sign, as they do in iron.", "In our tests r²SCAN made most magnetic metals' net moments too large, a few by over half. A weak moment can be several times too large, and even a large one may not be real."], "caution": "Some of these results are doubtful; see the notes after them.", "values": {"magnetic_order": "ferrimagnetic", "kind_of_order_is_decided_in_this_method": true, "net_moment_μB_per_formula_unit": 3.02, "magnetisation_T": 0.39, "site_moments_μB": {"V": -0.48, "Ni1": 0.85, "Ni2": 0.55, "Ni3": 0.56, "Ni4": 0.52, "Ir": 0.32}, "spin_polarisation_at_fermi_level_percent": -67, "with_spin_orbit": {"sizes_of_spin_moments_μB": {"V": 0.44, "Ni": {"from": 0.52, "to": 0.83}, "Ir": 0.3}, "net_spin_moment_μB_per_formula_unit": 3.0}, "without_it_on_the_same_k_points": {"sizes_of_spin_moments_μB": {"V": 0.46, "Ni": {"from": 0.53, "to": 0.84}, "Ir": 0.32}, "net_spin_moment_μB_per_formula_unit": 3.05}, "list_of_orders": [{"order": "the ground state's order (spins opposed in none of the Ni1–Ni2 pairs at 2.46 Å, all of the Ir–V pairs at 2.47 Å, none of the Ni1–Ni3 pairs at 2.60 Å and none of the Ni1–Ni2 pairs at 4.42 Å)", "energy_meV_per_magnetic_atom": 0}, {"order": "spins opposed in none of the Ni1–Ni2 pairs at 2.46 Å and all at 4.42 Å (no moment on V, 0.3 to 0.8 μB on only 1/3 of the Ni and no moment on Ir)", "energy_meV_per_magnetic_atom": 23}, {"order": "spins opposed in half of the Ni1–Ni2 pairs at 2.46 Å, none of the Ni1–Ni3 pairs at 2.60 Å and half of the Ni1–Ni2 pairs at 4.42 Å (0.1 μB on V, 0.2 to 0.7 μB on Ni and no moment on Ir)", "energy_meV_per_magnetic_atom": 24}]}, "structure": {"cell": {"a": 3.509, "b": 7.246, "c": 7.106}, "sites": [["V", "2a", 0, 0, 0], ["Ni", "2a", 0, 0, 0.493], ["Ni", "2b", 0.5, 0, 0.25], ["Ni", "4d", 0, 0.2426, 0.2475], ["Ni", "4e", 0.5, 0.2461, 0.5022], ["Ir", "2b", 0.5, 0, 0.7562]], "relaxed_in": "r²SCAN", "starting_structure": "a calculated one from the Alexandria database"}, "ground_state": {"method": "r²SCAN", "program": "dft", "energy_above_hull_meV_per_atom": 37}, "notes_on_the_results": {"notes": ["By their coarse meshes of k-points, the list's energies can be several meV off.", "The polarisation is averaged over about 0.1 eV, and is negative since it favours the minority spin.", "Spins are parallel out to 2.46 Å, and opposed in all of the Ni3–V pairs at 2.49 Å and in all of the Ni2–V pairs at 2.50 Å.", "This is the lowest state found from 50 collinear starts. The list's distances and energies, per V or Ni atom, are from rougher runs with fewer k-points, on the structure relaxed from parallel spins. Some spins of a parallel start turned over by themselves, so there is no relaxed parallel state to compare with. The list leaves out further states, from +26 up."]}}